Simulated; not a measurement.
{"formula": "Sr2PtIrO6", "space_group": "C2/m", "property": "magnetic ordering temperature, exchange couplings and magnons", "method": {"name": "r²SCAN fit to collinear orders' energies, with a classical Monte Carlo", "program": "The DFT code and UppASD 6.0.2", "known_error": "On insulators in our tests, it came within a quarter of the measured ordering temperature for 8 of 17, and was mostly too high."}, "notes": ["The couplings are from the energies of collinear orders, with the relaxed crystal held. 18 runs were made, in cells of up to 40 atoms. The k-meshes have 40 to 80 points.", "The Curie–Weiss temperature is much rougher than an ordering temperature, and can have the wrong sign where couplings compete.", "With the same couplings, quantum spins S would have mean-field and Curie–Weiss temperatures (S + 1)/S times as large as these classical ones.", "The values leave out spin–orbit coupling.", "The remaining notes are on the crystal's structure and ground state.", "The ground state's two gaps alone don't show whether spin–orbit coupling has inverted the bands.", "With spin–orbit coupling a gap in r²SCAN is usually too narrow, unless the bands are inverted, so it needn't be nearer the real one than the gap without.", "The magnetic orders were compared without spin–orbit coupling, which is strong on Ir, and can change which is lowest.", "r²SCAN can choose the wrong magnetic order, or give one to a crystal that really has none."], "caution": "Some of these results are doubtful; see the notes after them.", "values": {"neel_temperature_K": null}, "structure": {"cell": {"a": 10.709, "b": 5.384, "c": 4.956, "beta": 108.01}, "sites": [["Sr", "4i", 0.2282, 0, 0.713], ["Pt", "2a", 0, 0, 0], ["Ir", "2d", 0, 0.5, 0.5], ["O", "4i", 0.3302, 0, 0.2305], ["O", "8j", 0.0747, 0.2473, 0.3046]], "relaxed_in": "r²SCAN", "starting_structure": "a calculated one from the Alexandria database"}, "ground_state": {"method": "r²SCAN", "program": "dft", "energy_above_hull_meV_per_atom": 35, "magnetic_order": "antiferromagnetic"}, "notes_on_the_results": {"notes": ["The fit is too poor for any of the figures below to be given as a value. Such a misfit comes from couplings of more than two spins, from orbitals that are filled differently in different orders, or from longer couplings than could be fitted.", "They are fitted to E = −Σ J e·e over pairs of unit vectors, so a positive J favours parallel spins. There are 6 couplings, out to 8.8 Å, which take in those of longer bonds. Of the couplings, 2 are too small to tell from none, and taken as none. The fit misses the energies by 2.0 meV per spin, where those energies span 28 meV per spin. The spins are Ir 2.9 μB, as their shares of the net moment when all are parallel.", "The chief couplings in meV, each with the first atom's number of such neighbours and how their spins lie: Ir–Ir −5.5 (2 at 4.96 Å, opposed), +8.0 (2 at 5.38 Å, parallel), −1.3 (4 at 5.99 Å, opposed), −1.9 (4 at 7.32 Å, opposed).", "All of one atom's couplings add up to: Ir +39.7 meV. In such a sum each counts as positive where it favours this order. In the model, parallel spins lie 24 meV per spin above this order, with the structure held.", "In the model this order is stable against every small turn, so no spiral, canting or other order lies lower.", "In a classical Monte Carlo (UppASD) it orders at 111 K, against 153 K in mean field. The Curie–Weiss temperature is −29 K for these classical spins.", "Magnons, by UppASD's linear spin-wave theory without anisotropy: their band is 38 meV wide, and long waves travel at 14 km/s in the fastest direction and 5.7 in the slowest.", "The remaining notes are on the crystal's structure and ground state.", "Without a U, the gap in r²SCAN of a compound with moments on an open d shell can be several times too narrow."]}, "run_times": {"this_property": ["r²SCAN single point, 18 runs (spin-polarised): from 10 s (40 atoms, 40 k-points) to 35 s (40 atoms, 45 k-points) on 16 vCPUs (AMD EPYC), summing to 5.3 min.", "UppASD, classical Heisenberg Monte Carlo temperature scan with the model's ground state and spin waves (2 spins and 12 couplings per cell, supercells of some thousands of spins): 16 s on 16 vCPUs (Intel Xeon).", "Together these used 90 vCPU-minutes."]}}